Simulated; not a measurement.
{"formula": "GaAmO3", "space_group": "P6_3/mmc", "property": "band gap", "method": {"name": "HSE06, without phonons or spin–orbit coupling", "program": "our DFT code", "known_error": "We have no test on such magnets, and in our tests on four magnetic dioxides of actinides HSE06 missed the measured gap by 0.3 eV on average."}, "notes": ["Whether the gap is direct is judged in the zone of the magnetic cell, which is twice as large as the crystal's primitive cell and folds its bands.", "With americium this gap may depend on the code: in our one test, of its diiodide, VASP's was 0.4 eV narrower than our DFT code's.", "HSE06 with spin–orbit coupling isn't set up here for magnets.", "Spin–orbit coupling, which is left out, splits a partly filled f shell, and may change this gap markedly.", "The remaining notes are on the crystal's structure and ground state.", "Nearly all the compounds of Am from which the hull is built are copies of like elements' compounds, so a missing competing phase is likelier than usual.", "A partly filled 5f shell has several states in r²SCAN, and a calculation can end in one that is up to 0.1 eV per atom above the lowest, with another gap and another ranking of the magnetic orders. In our tests against measurement, r²SCAN bound trivalent americium too weakly, by about 0.8 eV for each Am atom, and tetravalent by 0.4. So it can make americium divalent where it really isn't.", "The ground state's moments on americium are the spins alone, without the orbital moments that spin–orbit coupling brings. In trivalent americium, the usual kind, the orbital moment cancels the spin, so americium may really have no moment.", "r²SCAN puts the filled 5f levels of americium too high and the empty ones too low, so the real gap may be much wider than r²SCAN's, as it was by 1.5 to 2 eV in our tests of three dioxides.", "The ground state's two gaps alone don't show whether spin–orbit coupling has inverted the bands.", "r²SCAN can choose the wrong magnetic order, or give one to a crystal that really has none."], "caution": "The crystal's structure or ground state is in some doubt; see the notes after the results.", "structure": {"cell": {"a": 3.681, "c": 11.344}, "sites": [["Ga", "2c", "1/3", "2/3", 0.25], ["Am", "2a", 0, 0, 0], ["O", "2b", 0, 0, 0.25], ["O", "4f", "1/3", "2/3", 0.0875]], "relaxed_in": "r²SCAN", "starting_structure": "a guess, made by putting other elements into another crystal's structure, with its cell estimated from like compounds, by learned potentials and a fit to DFT's volumes"}, "values": {"band_gap_eV": 2.07, "gap_type": "direct", "least_direct_gap_eV": 2.07, "band_gap_with_spin_orbit_eV": null}, "ground_state": {"method": "r²SCAN", "program": "our DFT code", "energy_above_hull_meV_per_atom": 91, "band_gap_eV": 0.46, "band_gap_with_spin_orbit_eV": 0.07, "magnetic_order": "antiferromagnetic"}, "notes_on_the_results": {"notes": ["The remaining notes are on the crystal's structure and ground state.", "Another structure of this formula, one built by analogy with a form of NdGaO₃, in space group Pnma, lies 57 meV per atom below the crystal."]}, "run_times": {"this_property": ["Our DFT code, HSE06 single point with band energies, 2 runs (20 atoms, 30 k-points, bands at 6 k-points, spin-polarised): 4.8 to 6.4 min each on 16 vCPUs (Intel Xeon).", "Our DFT code, PBEsol+U single point, 2 runs (20 atoms, 18 k-points, spin-polarised): 30 to 41 s each on 4 vCPUs (Intel Xeon).", "Our DFT code, PBEsol+U search for the lowest filling of the orbitals (20 atoms, 18 k-points, spin-polarised, light settings): 39 s on 4 vCPUs (Intel Xeon).", "Together these used 3.1 vCPU-hours."]}}